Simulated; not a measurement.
{"property": "capture of carriers at a defect's level", "host": "α-Al₂O₃", "formula": "Al2O3", "space_group": "R-3c", "defect": "an interstitial Ir", "symbol": "Ir_i", "level": "(+3/+2)", "method": "Every value is calculated by DFT, and not measured, in our plane-wave PAW DFT code. Each is under its method's name: the screened hybrid HSE06; DD-r²SCAN, which is r²SCAN with a share of 1/ε∞ = 0.322 of unscreened exact exchange; the middle-range hybrid HISS; or plain r²SCAN, whose gap is too narrow. The cell has 190 sites, on r²SCAN's lattice, with one mean-value k-point and smooth cutoffs centred on 510 eV (HSE06 and HISS) and 570 eV (DD-r²SCAN and r²SCAN). Each charge's start came from a search of many sites, shapes and spins in r²SCAN and HSE06. HSE06 relaxed those starts. To find two states that a downhill path joins, one charge's structure is then given the other charge and relaxed. Each method relaxed both states at those spins, and followed each along the line through the minima, with closed shells kept unpolarised. Lower electronic states were searched for at both minima's structures, and not at the other points. The points take a looser SCF tolerance than the default, which moved a test's energy by under 0.2 meV. Where the carrier leaves its orbital on the defect, the difference of the two curves is extended as a straight line. Levels have Kumagai and Oba's correction (Phys. Rev. B 89, 195205), and count from that method's own band edges. The ions beyond the cell are added, as a second vibration that a point charge displaces, to the relaxation energies, Huang–Rhys factors, light, barriers and cross-sections. Cross-sections follow Alkauskas, Yan and Van de Walle (Phys. Rev. B 90, 075202), on each method's anharmonic curves. All take HSE06's electron–phonon coupling with the bands within 26 meV of the edge, uncorrected for the cell's charge, and a point charge's Sommerfeld factor at HSE06's harmonic mean mass. That analysis is by our own code. There is no spin–orbit coupling, dispersion term, vibrational entropy or narrowing of the gap by vibrations.", "lab_check": {"result": "This kind missed most of the marks that were set before it was compared with measurements. Only its levels passed. The figures are HSE06's, mostly for Si, Ge and GaN, and no gate oxide or silicon nitride was checked.", "levels": "Passed in HSE06 and DD-r²SCAN, and missed in the other two. 55 of 57 were found, and missed by 0.13 eV on average (10% of the gap), and by up to 0.67. DD-r²SCAN's missed by 0.13, HISS's by 0.18 and r²SCAN's by 0.28. Differences within a host missed by 0.14 eV, which is 90% of their mean size, though those over 0.2 eV had the right sign in 93% of pairs. The only three in oxides (Ga₂O₃ and ZnO) were all about 0.4 eV too shallow (34 to 71% of their depth). HSE06's gaps of GaN and AlN are 8% too narrow, and the other hybrids' 5 to 16% too wide. Oxides' gaps may be further off.", "relaxation_energies": "Missed. 20 were too large by 0.17 eV on average (53% of the measured mean), as an offset and not a factor, and the other hybrids' were larger still. In GaN about 0.07 eV of that comes from how the measured ones are defined. Changes within a host were good to 28%, and those over 0.1 eV had the right sign in 96% of pairs. Ten phonon energies were 37% too low, largely as they leave out the ions beyond the cell.", "light": "Missed. All 16 energies were too low, by 0.45 eV on average (17%; DD-r²SCAN's missed by 12% and HISS's by 11%) and by up to 1.3 in ZnO, though changes over 0.2 eV within a host all had the right sign. Ten widths in GaN were within 11% on average, but their order was unreliable.", "cross_sections": "Missed badly. 30 of 44 got a value. The 16 that release under three times their relaxation energy were off by a median factor of 10, and by up to 10⁵. The other 14 were off by a median factor of about 6,000, and by up to 10¹⁰ or more, nearly all too low, as were all 7 at attractive centres.", "barriers": "Missed. The cross-sections' own had a value for only 11, which missed by 0.02 eV on average, or as much as their size. Of the 16 classical barriers on the curves, 8 were under 0.1 eV, and the rest were 0.12 to 2.3 eV. So a high barrier or a small cross-section here doesn't show that the real capture is slow."}, "known_error": "A random sample, of 69 levels of 25 defects, was repeated in HSE06 in a cell about twice as large, at one k-point. In gaps over 2 eV the levels moved by 0.3% of the gap on average, the relaxation energies by 1.5% of their mean and the barriers by 5% of theirs. In narrower gaps those were 1.3%, 7% and 27%, the last mostly in a few cases. Cross-sections typically moved under twofold, but at worst by over 10⁵ (in Ge). By the later, fuller set of those repeats, about one in nine distances between the minima, and one in seven Huang–Rhys factors, moved by 10% or more. Searching 26 crossings in all coordinates changed their barriers by about 20% of their mean, and lowered 5 by over 0.1 eV. In a small cell, VASP's HSE06 repeated 172 sums of the two relaxation energies to 0.3% of their mean in the wider gaps, and to 0.5% in the narrower. In one more it ended in another electronic state, and was 55% higher. A barrier that rests on an extended curve is rough. Searching 47 defects again, with three times the random moves, found a state that was over 0.1 eV lower at 5 of their 154 stable charges (3%), all in oxides.", "definitions": "Q is the mass-weighted distance along the straight line from the higher charge's minimum (x = 0) to the lower's (x = 1). A charge's relaxation energy is its energy at the other's structure above its own minimum. Its phonon energy is from the cell's curvature along Q about that minimum, and its Huang–Rhys factor counts the phonons in its relaxation. A barrier on the curves is the least classical energy at which the two states meet, with the carrier at its band's edge. Tunnelling or a crossing off the line can make a real activation energy far lower, and a repulsive centre's field adds to it. Marcus's is (released − λ)²/4λ, for the mean relaxation energy λ, where the two are within twofold. A capture is inverted if it releases more than the final charge's relaxation energy. Light's energies are vertical ones, between the level and that band's edge. They're given where they lie in the gap and both charges keep the carrier on the defect, and don't show that it glows. A width is at half height, for a Gaussian. It takes one vibration along the line for all those in the cell, and so is narrower than they would give wherever soft and stiff ones both take part. A cross-section is for direct capture by many phonons alone, into one final structure, and is the coefficient over √(3kT/m), with the density-of-states mass. It leaves out capture through excited or hydrogen-like states, other vibrations, Auger capture and light, so a real one can be far larger. The carrier is taken to be in its band, though many oxides trap holes by themselves. A host's atom between the sites, with an empty site beside it, has sometimes just swung aside by about 1 Å, with its bonds whole. A small v is a vacancy.", "notes_with_values_in_HSE06_unless_they_name_another_method": ["Some of these results are doubtful; see the notes after them."], "band_gap_eV": {"HSE06": 8.11, "DD-r²SCAN": 10.15, "HISS": 9.45, "r²SCAN": 7.15}, "level_above_valence_band_eV": {"HSE06": 4.62, "DD-r²SCAN": 5.56, "HISS": 5.28, "r²SCAN": 3.8}, "distance_between_the_minima_u½Å": {"HSE06": 2.03, "DD-r²SCAN": 2.01, "HISS": 2.0, "r²SCAN": 2.06}, "longest_move_of_an_atom_Å": {"HSE06": 0.24, "DD-r²SCAN": 0.23, "HISS": 0.23, "r²SCAN": 0.24}, "part_of_each_relaxation_energy_from_ions_beyond_the_cell_eV": 0.39, "states": [{"charge": 3, "net_spin_μB": 0, "structure_in_HSE06": "One Al lies between the sites, with 6 O at 1.85 to 1.93 Å, 1 Ir at 2.26 Å and 1 Al at 2.29 Å. One Ir lies 0.31 Å from a 6-fold site of Al, with 6 O at 1.96 to 2.06 Å and 1 Al at 2.26 Å. Those two atoms are 2.26 Å apart.", "relaxation_energy_eV": {"HSE06": 1.9, "DD-r²SCAN": 1.98, "HISS": 1.99, "r²SCAN": 1.84}, "phonon_energy_meV": {"HSE06": 60, "DD-r²SCAN": 62, "HISS": 63, "r²SCAN": 59}, "Huang_Rhys_factor": {"HSE06": 28.0, "DD-r²SCAN": 29.0, "HISS": 29.0, "r²SCAN": 28.0}}, {"charge": 2, "net_spin_μB": 1, "structure_in_HSE06": "One Al lies between the sites, with 6 O at 1.86 to 1.99 Å, 1 Ir at 2.23 Å and 1 Al at 2.32 Å. One Ir lies 0.34 Å from a 6-fold site of Al, with 6 O at 1.99 to 2.32 Å and 2 Al at 2.23 to 2.50 Å. Those two atoms are 2.23 Å apart.", "relaxation_energy_eV": {"HSE06": 1.85, "DD-r²SCAN": 1.97, "HISS": 1.97, "r²SCAN": 1.8}, "phonon_energy_meV": {"HSE06": 53, "DD-r²SCAN": 55, "HISS": 56, "r²SCAN": 52}, "Huang_Rhys_factor": {"HSE06": 31.0, "DD-r²SCAN": 32.0, "HISS": 32.0, "r²SCAN": 31.0}}], "electron_capture": {"reaction": "Ir_i(+3) + e⁻ → Ir_i(+2)", "centre": "attractive", "energy_released_eV": {"HSE06": 3.5, "DD-r²SCAN": 4.59, "HISS": 4.16, "r²SCAN": 3.35}, "barrier_rests_on_an_extended_curve_in": "HSE06, DD-r²SCAN, HISS and r²SCAN", "Marcus's_barrier_eV": {"HSE06": 0.35, "DD-r²SCAN": 0.86, "HISS": 0.6, "r²SCAN": 0.32}, "emitted_light_eV": {"HSE06": 1.65, "DD-r²SCAN": 2.61, "HISS": 2.19, "r²SCAN": 1.55}, "its_width_at_0_K_eV": {"DD-r²SCAN": 0.85, "HISS": 0.85}, "absorbed_light_that_frees_the_carrier_eV": {"HSE06": 5.39, "DD-r²SCAN": 6.57, "HISS": 6.15, "r²SCAN": 5.18}, "doubts_on_the_cross_section": "An attractive centre often captures much faster through its hydrogen-like states.", "direct_multiphonon_cross_section_at_300_K_cm²": {"HSE06": 5.6e-16, "DD-r²SCAN": 5.6e-20, "HISS": 5e-18, "r²SCAN": 1.1e-15}, "its_range_among_the_hybrids_in_decades": 4.0, "in_HSE06": {"coupling_eV_per_u½Å": 0.097, "coupling_taken_at": "Ir_i(+2)", "Sommerfeld_factor_at_300_K": 30.0, "coefficient_at_300_K_cm³_per_s": 1.1e-08, "cross_section_cm²": {"150 K": 6e-16, "450 K": 9.3e-16}, "its_activation_energy_near_300_K_eV": 0.02}}, "hole_capture": {"reaction": "Ir_i(+2) + h⁺ → Ir_i(+3)", "centre": "repulsive", "energy_released_eV": {"HSE06": 4.62, "DD-r²SCAN": 5.56, "HISS": 5.28, "r²SCAN": 3.8}, "Marcus's_barrier_eV": {"HSE06": 1.0, "DD-r²SCAN": 1.62, "HISS": 1.37, "r²SCAN": 0.54}, "emitted_light_eV": {"HSE06": 2.72, "DD-r²SCAN": 3.58, "HISS": 3.29, "r²SCAN": 1.97}, "its_width_at_0_K_eV": {"HSE06": 0.8, "DD-r²SCAN": 0.83, "HISS": 0.83, "r²SCAN": 0.78}, "absorbed_light_that_frees_the_carrier_eV": {"HSE06": 6.47, "DD-r²SCAN": 7.54, "HISS": 7.25, "r²SCAN": 5.6}, "doubts_on_the_cross_section": "A point charge overstates the repulsion of so heavy or weakly screened a carrier.", "direct_multiphonon_cross_section_at_300_K_cm²": {"HSE06": "under 1e-24", "DD-r²SCAN": "under 1e-24", "HISS": "under 1e-24", "r²SCAN": "under 1e-24"}, "in_HSE06": {"coupling_eV_per_u½Å": 0.025, "coupling_taken_at": "Ir_i(+2)", "Sommerfeld_factor_at_300_K": 5.9e-06}}, "agreement_between_methods": {"the_level_lies": {"in the gap's upper half": "HSE06, DD-r²SCAN, HISS and r²SCAN"}, "the_lower_barrier_on_the_curves_is": {"the electron's": "HSE06, DD-r²SCAN, HISS and r²SCAN"}, "the_electron's_capture_is": {"inverted": "HSE06, DD-r²SCAN, HISS and r²SCAN"}, "the_hole's_capture_is": {"inverted": "HSE06, DD-r²SCAN, HISS and r²SCAN"}, "range_of_λ_among_the_hybrids_as_percent_of_its_mean": 6}, "atoms_in_HSE06": {"orbital_that_takes_the_carrier": "By Löwdin's projections at x = 0.5 and one k-point, which can make like atoms differ, it has 60% on Ir1 (mostly d), 16% on O9 (mostly p) and 11% on O4 (mostly p), and 0% on the half of the atoms that is furthest from the defect.", "bonds_and_near_distances_that_change_most_Å_from_+3_to_+2": ["O4–Ir1 2.061 → 2.319", "O9–Ir1 1.961 → 2.132", "O4–Al5 2.012 → 1.865", "O9–Al6 1.852 → 1.782", "O4–Al3 2.169 → 2.107", "O6–Al4 2.169 → 2.109"], "columns": "atom | place at x = 0, in Å from the defect's middle | move to x = 1, in Å | moments at x = 0 and 1, in μB | Bader charges likewise", "nearest_atoms": ["Al1 | 0.00 0.00 1.13 | -0.08 -0.01 -0.05 | 0.00 0.01 | 2.56 2.56", "Ir1 | 0.00 0.00 -1.13 | 0.06 0.00 -0.02 | 0.00 0.66 | 1.28 0.80", "O1 | -0.79 1.30 2.18 | -0.02 0.00 0.00 | 0.00 0.00 | -1.73 -1.74", "O2 | -0.73 -1.33 2.18 | -0.01 -0.01 0.02 | 0.00 0.00 | -1.74 -1.74", "O3 | 1.52 0.04 2.18 | -0.03 0.01 -0.03 | 0.00 0.00 | -1.74 -1.73", "O4 | -1.64 -0.04 0.12 | -0.16 -0.05 0.12 | 0.00 0.11 | -1.57 -1.66", "O5 | 0.86 -1.40 0.12 | 0.01 -0.03 0.02 | 0.00 0.00 | -1.57 -1.59", "O6 | 0.78 1.44 0.12 | 0.00 0.05 0.00 | 0.00 0.00 | -1.57 -1.59", "O7 | -0.84 -1.32 -2.31 | 0.01 -0.03 0.00 | 0.00 0.01 | -1.48 -1.52", "O8 | -0.73 1.39 -2.31 | 0.01 0.02 -0.01 | 0.00 0.01 | -1.48 -1.52", "O9 | 1.57 -0.06 -2.31 | 0.15 -0.04 -0.17 | 0.00 0.14 | -1.48 -1.57", "Al2 | 0.00 0.00 3.42 | 0.00 0.00 -0.03 | 0.00 0.00 | 2.58 2.58", "Al3 | -2.44 -1.43 -1.35 | 0.04 0.03 0.04 | 0.00 0.01 | 2.59 2.59", "Al4 | -0.01 2.83 -1.35 | 0.01 -0.04 0.01 | 0.00 0.00 | 2.59 2.59", "Al5 | -2.47 -1.39 1.36 | -0.05 0.02 0.03 | 0.00 0.01 | 2.59 2.59", "Al6 | 2.43 1.41 -3.03 | 0.03 0.00 -0.02 | 0.00 0.00 | 2.59 2.59", "O10 | 3.14 0.12 -4.33 | 0.06 0.02 -0.08 | 0.00 0.01 | -1.72 -1.72"]}, "curves_in_HSE06": {"columns": "x | Q in u½Å | the cell's energy in eV above its own minimum, of Ir_i(+3) | of Ir_i(+2). Brackets mark a point that the curve leaves out, as one charge's electrons are changing their state there or before it, and a dash one that wasn't obtained.", "points": ["-1.07 | -2.17 | 2.632 | –", "-0.81 | -1.65 | 1.426 | –", "-0.55 | -1.13 | 0.623 | –", "-0.29 | -0.59 | 0.160 | (2.020)", "0.00 | 0.00 | 0.000 | (1.457)", "0.25 | 0.51 | 0.107 | 0.817", "0.50 | 1.02 | 0.408 | 0.358", "0.75 | 1.52 | 0.880 | 0.088", "1.00 | 2.03 | 1.501 | 0.000", "1.31 | 2.67 | 2.467 | 0.134", "1.67 | 3.38 | 3.762 | 0.592", "2.03 | 4.12 | 5.304 | 1.392", "2.42 | 4.91 | 7.133 | 2.592"]}, "host_crystal": {"primitive_cell_Å": ["-4.7596 0.0000 0.0000", "2.3798 -4.1219 0.0000", "-2.3798 1.3740 4.3321"], "supercell_matrix": [[-2, -3, -1], [0, 2, -1], [3, 0, -1]], "nearest_image_Å": 12.7, "means_over_directions_in_r²SCAN": {"optical_permittivity": 3.1, "static_permittivity": 10.1, "mean_longitudinal_optical_phonon_meV": 108}, "masses_of_one_band_and_valley_in_HSE06": {"electron": {"density_of_states": 0.38, "harmonic_mean": 0.38}, "hole": {"density_of_states": 2.1, "harmonic_mean": 0.9}}}, "notes_on_the_results": {"notes_with_values_in_HSE06_unless_they_name_another_method": ["In Ir_i(+3) the added Ir has taken a site of Al, and the atom between the sites is the Al that it ousted.", "The search for starts, in HSE06 or r²SCAN, met a state a little under its own lowest Ir_i(+3), at this charge or another, in which the host had rearranged further or another defect had formed. That state wasn't taken as a start.", "This Ir_i(+2) lies 0.38 eV above the lowest that was found at that charge, and so is metastable. The level between the two charges' lowest states is at 4.23 eV from the valence band's edge.", "In Ir_i(+2) the added Ir has taken a site of Al, and the atom between the sites is the Al that it ousted.", "In HSE06 and r²SCAN the carrier changes its orbital on the defect between the minima. The curves keep to one orbital, so barriers beyond that change are less sure."]}, "run_times": ["HSE06 relaxation and search for lower electronic states in our DFT code, 4 runs (191 atoms): 18 to 29 s each on one H100.", "HSE06 in our DFT code: both charges' relaxations, the points of both curves, and the searches for lower electronic states (191 atoms): 154 s on one H100.", "HSE06 relaxation of the perfect supercell, and band edges in the primitive cell, in our DFT code (190 atoms): 22 s on one H200.", "HSE06 electron–phonon couplings with the band edges in our DFT code (191 atoms): 112 s on one H100.", "DD-r²SCAN in our DFT code: both charges' relaxations, the points of both curves, and the searches for lower electronic states (191 atoms): 254 s on one H100.", "DD-r²SCAN relaxation of the perfect supercell, and band edges in the primitive cell, in our DFT code (190 atoms): 15 s on one H100.", "HISS in our DFT code: both charges' relaxations, the points of both curves, and the searches for lower electronic states (191 atoms): 232 s on one H100.", "HISS relaxation of the perfect supercell, and band edges in the primitive cell, in our DFT code (190 atoms): 28 s on one H200.", "r²SCAN in our DFT code: both charges' relaxations, the points of both curves, and the searches for lower electronic states (191 atoms): 781 s on 32 vCPUs (Intel Xeon).", "r²SCAN relaxation of the perfect supercell, and band edges in the primitive cell, in our DFT code (190 atoms): 20 s on 32 vCPUs (Intel Xeon)."]}